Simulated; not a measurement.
{"formula": "SrCaPt2Ga2", "space_group": "P-3m1", "property": "relaxed structure and formation energy", "method": {"name": "r²SCAN", "program": "our DFT code", "known_error": "On alloys and other crystals with few anions or none in our tests, it missed measured formation enthalpies by 0.05 eV per atom and volumes by 1.5% on average. Its competing phases and elements may have used any of our builds. Put on one zero, their energies agreed within 0.13 meV per atom in nine of ten, but about one magnetic run in fifty ended in another state."}, "notes": ["The values with spin–orbit coupling rest on a further run, with no atom moved. All the others leave it out. In our tests on six compounds, our DFT code and VASP differed by 0.01 eV per atom on average in the coupling's effect on the formation energy.", "The hull is built from a list of measured and predicted phases of these elements, in the same method. Most of those were relaxed by a learned potential and then loosely by DFT, which in a few left the potential's cell as it was.", "In our tests the cohesive energies of 22 transition metals missed by 0.4 eV per atom on average, and a compound carries its elements' errors in proportion.", "The states at the Fermi level are averaged over about 0.1 eV.", "The formation energy is relative to fcc Sr (ferromagnetic in r²SCAN, unlike the real metal; the moments lower that metal by about 8 meV per Sr atom), fcc Ca, fcc Pt and α-Ga.", "Our list of phases has no other structure of this formula, so none was compared."], "values": {"formation_energy_eV_per_atom": -0.918, "energy_above_hull_meV_per_atom": 36, "cohesive_energy_eV_per_atom": 4.4, "band_gap_eV": 0.0, "states_at_fermi_level_per_eV_per_atom": 0.54, "unenhanced_sommerfeld_coefficient_mJ_per_K2_per_mol_of_atoms": 1.27, "density_g_per_cm3": 8.11, "volume_Å3_per_atom": 22.44, "magnetic_order": "none", "formation_energy_with_spin_orbit_eV_per_atom": -0.898, "band_gap_with_spin_orbit_eV": 0.0, "states_at_fermi_level_with_spin_orbit_per_eV_per_atom": 0.55, "dimensions_of_bonding": 3, "is_polar": false, "nearest_neighbours_Å": {"Pt–Ga": 2.51, "Ca–Pt": 3.13, "Sr–Ga": 3.36}, "neighbours": {"Sr": "6 Ga at 3.36 Å and 6 Pt at 3.37 Å", "Ca": "6 Pt at 3.13 Å and 6 Ga at 3.14 Å", "Pt": "3 Ga at 2.51 Å, 3 Ca at 3.13 Å and 3 Sr at 3.37 Å", "Ga": "3 Pt at 2.51 Å, 3 Ca at 3.14 Å and 3 Sr at 3.36 Å"}, "lowest_mixture_of_other_formulas": [{"formula": "CaPtGa", "space_group": "Pnma", "share_of_atoms": 0.5, "formation_energy_eV_per_atom": -0.989, "structure_is_from": "the Materials Project"}, {"formula": "SrPtGa", "space_group": "P2_13", "share_of_atoms": 0.5, "formation_energy_eV_per_atom": -0.92, "structure_is_from": "Alexandria"}], "energy_above_that_mixture_meV_per_atom": 36}, "structure": {"cell": {"a": 4.339, "c": 8.258}, "sites": [["Sr", "1a", 0, 0, 0], ["Ca", "1b", 0, 0, 0.5], ["Pt", "2d", "1/3", "2/3", 0.2721], ["Ga", "2d", "1/3", "2/3", 0.7285]], "relaxed_in": "r²SCAN", "before_relaxation": {"source": "a calculated one from the Alexandria database", "space_group": "P-3m1", "cell": {"a": 4.413, "c": 8.098}, "sites": [["Sr", "1a", 0, 0, 0], ["Ca", "1b", 0, 0, 0.5], ["Pt", "2d", "1/3", "2/3", 0.2749], ["Ga", "2d", "1/3", "2/3", 0.7259]]}}, "notes_on_the_results": {"notes": ["DFT reaches this structure both by itself and after a learned potential has taken the relaxation's first steps. No distortion of lower symmetry was looked for, except any that an order of spins or orbitals brings, so the crystal may be unstable against one.", "No lower state came from starting with parallel spins."]}, "run_times": {"relaxation_and_ground_state": ["The learned potential PET-MAD, first guess at the structure, which DFT may not use (6 atoms): 11 s on 4 vCPUs (AMD EPYC).", "Our DFT code, r²SCAN single point, 6 runs (6 atoms): from 8 s (288 k-points, spin-polarised, light settings) to 16 s (882 k-points) on 4 vCPUs (AMD EPYC), summing to 62 s.", "Our DFT code, r²SCAN relaxation, 3 runs (6 atoms): from 11 s (375 k-points, 2 steps) to 34 s (375 k-points, 10 steps) on 4 vCPUs (AMD EPYC), summing to 57 s.", "Our DFT code, r²SCAN relaxation (6 atoms, 882 k-points, 5 steps): 14 s on 16 vCPUs (AMD EPYC).", "Our DFT code, r²SCAN single point with band energies (6 atoms, 405 k-points, bands at 208 k-points): 18 s on 4 vCPUs (AMD EPYC).", "Our DFT code, r²SCAN single point with density of states (6 atoms, 196 k-points, 1,568-point k-mesh for the density of states): 13 s on 4 vCPUs (AMD EPYC).", "Our DFT code, r²SCAN+SOC single point with density of states (6 atoms, 196 k-points, 1,568-point k-mesh for the density of states): 20 s on 16 vCPUs (AMD EPYC).", "Together these used 20 vCPU-minutes."]}}